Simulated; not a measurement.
{"formula": "C14H18Br2N2Pd", "space_group": "P-1", "property": "band gap", "method": {"name": "HSE06, without phonons or spin–orbit coupling, but for the values that name the coupling", "program": "dft", "known_error": ""}, "notes": ["HSE06's band edges were sought on its k-mesh, at points where the ground state's bands lie at or near their edges, and where its own levels pointed to a narrower gap. So a place that symmetry doesn't fix is usually taken from those bands, and is only rough.", "Coordinates of k are in the reciprocal axes of the conventional cell."], "structure": {"cell": {"a": 7.48, "b": 7.888, "c": 7.794, "alpha": 112.85, "beta": 114.56, "gamma": 94.99}, "sites": [["N", "2i", 0.1104, 0.267, 0.2547], ["H", "2i", 0.0446, 0.7054, 0.3774], ["H", "2i", 0.1275, 0.7098, 0.1075], ["H", "2i", 0.2047, 0.5167, 0.9723], ["H", "2i", 0.2372, 0.0331, 0.4449], ["H", "2i", 0.2845, 0.7501, 1.0015], ["H", "2i", 0.3479, 0.78, 0.7245], ["H", "2i", 0.3882, 0.071, 0.3314], ["H", "2i", 0.4882, 0.5145, 0.7632], ["H", "2i", 0.4908, 0.1942, 0.6127], ["Pd", "1a", 0, 0, 0], ["C", "2i", 0.0285, 0.408, 0.232], ["C", "2i", 0.114, 0.5949, 0.3993], ["C", "2i", 0.1577, 0.6443, 0.9744], ["C", "2i", 0.2709, 0.3031, 0.4426], ["C", "2i", 0.2808, 0.6353, 0.592], ["C", "2i", 0.3522, 0.1412, 0.4594], ["C", "2i", 0.358, 0.4873, 0.6142], ["Br", "2i", 0.2172, 0.1107, 0.8748]], "relaxed_in": "r²SCAN+rVV10", "starting_structure": "a measured one from the Crystallography Open Database"}, "values": {"band_gap_eV": 3.69, "gap_type": "indirect", "valence_top_at": "zone-boundary point k = (0.5, 0.5, −0.5)", "conduction_bottom_at": "near k = (0.02, 0.32, 0.15)", "least_direct_gap_eV": 3.76, "least_direct_gap_at": "zone-boundary point k = (0.5, 0.5, −0.5)", "band_gap_with_spin_orbit_eV": 3.63}, "ground_state": {"method": "r²SCAN+rVV10", "program": "dft", "energy_above_hull_meV_per_atom": 140, "band_gap_eV": 2.47, "magnetic_order": "none"}, "notes_on_the_results": {"notes": ["The gap with spin–orbit coupling is HSE06's, less the 0.06 eV that the coupling takes from the gap in r²SCAN on this structure."]}, "run_times": {"this_property": ["HSE06 single point with band energies (37 atoms, 3×3×3 k-mesh, bands at 8 k-points): 24 s on 16 vCPUs (AMD EPYC).", "r²SCAN single point, 2 runs (37 atoms): 4 s (3×3×3 k-mesh) and 13 s (120 k-points) on 16 vCPUs (AMD EPYC).", "r²SCAN single point with band energies, 2 runs (37 atoms, 3×3×3 k-mesh): 8 s (bands at 29 k-points) and 12 s (bands at 126 k-points) on 16 vCPUs (AMD EPYC).", "r²SCAN+SOC single point with band energies (37 atoms, 3×3×3 k-mesh, with a search for the band edges over many further k-points): 14 s on 16 vCPUs (AMD EPYC).", "Together these used 20 vCPU-minutes.", "Of these, the runs added for a study of the band edges with spin–orbit coupling (methods run: r²SCAN, r²SCAN+SOC) used 14 vCPU-minutes.", "A calculation may also rest on runs that weren't added for it."]}}